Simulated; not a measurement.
{"formula": "HgCd3Te4", "space_group": "P-43m", "property": "Seebeck coefficient against doping and temperature", "of": {"carriers": "electrons"}, "method": {"name": "Boltzmann equation at a constant relaxation time, on r²SCAN's bands with spin–orbit coupling and without rVV10", "program": "The DFT code and BoltzTraP2 26.3.1", "known_error": "In our tests on 18 doped crystals with gaps under 1 eV in r²SCAN, it missed 76 measured coefficients by 24 μV/K in the median, and nine in ten by under 100."}, "notes": ["BoltzTraP2 interpolated the bands from 55 k-points that symmetry leaves distinct, and misses further points near the edges by about 1 meV.", "The undoped values hang on the gap, and the coefficient above all on the assumption that electrons and holes have the same relaxation time. At 300 and 600 K they hold only for a perfect crystal, since a real one's defects can outnumber so few carriers. At 300 K the coefficient can be tens of μV/K off, since the sums count no state over 18 kT from the Fermi level.", "Each mass is that of one parabolic band with as many electrons and the same conductivity or Seebeck coefficient. Those are of the electrons alone, and count the undoped crystal's own among them.", "While one sign of carrier conducts, the coefficient depends on how the relaxation time changes with energy, and not on its length. The second set of values has scattering in proportion to the density of states, which in doped crystals missed measurements by more, nearly always falling short, and sometimes had the wrong sign.", "Doping only moves the Fermi level in the static crystal's bands, which is crude at 10²¹ per cm³. Phonon drag and polarons are left out, and whether the crystal can be so doped or so heated isn't calculated.", "The remaining notes are on the crystal's structure and ground state.", "The ground state's two gaps alone don't show whether spin–orbit coupling has inverted the bands.", "Without spin–orbit coupling, a narrow gap in r²SCAN+rVV10 of a compound of Sb, Te, Hg or Tl can be too wide as well as too narrow.", "With spin–orbit coupling a gap in r²SCAN+rVV10 is usually too narrow, unless the bands are inverted, so it needn't be nearer the real one than the gap without."], "caution": "Some of these results are doubtful; see the notes after them.", "structure": {"cell": {"a": 6.519}, "sites": [["Hg", "1a", 0, 0, 0], ["Cd", "3c", 0, 0.5, 0.5], ["Te", "4e", 0.2506, 0.2506, 0.2506]], "relaxed_in": "r²SCAN+rVV10", "starting_structure": "an ordered model of a disordered alloy, made by putting other elements into a structure from the Materials Project or the Crystallography Open Database and relaxing it with the learned potential PET-OMat"}, "values": {"net_doping_per_cm3": [1e+18, 1e+19, 1e+20, 1e+21], "seebeck_coefficient_microvolt_per_K": {"300 K": [-148, -49, null, null], "600 K": [-236, -96, null, null], "900 K": [-244, -144, null, null]}, "seebeck_coefficient_with_scattering_by_density_of_states_microvolt_per_K": {"300 K": [-93, -12, null, null], "600 K": [-166, -32, null, null], "900 K": [-198, -60, null, null]}, "conductivity_over_relaxation_time_1e18_per_ohm_m_s": {"300 K": [0.4, 2.8, null, null], "600 K": [0.34, 2.6, null, null], "900 K": [0.39, 2.4, null, null]}, "undoped_seebeck_coefficient_microvolt_per_K": {"300 K": -626, "600 K": -305, "900 K": -201}, "undoped_seebeck_coefficient_with_scattering_by_density_of_states_microvolt_per_K": {"300 K": -792, "600 K": -384, "900 K": -251}, "undoped_conductivity_over_relaxation_time_1e18_per_ohm_m_s": {"300 K": 9.3e-05, "600 K": 0.028, "900 K": 0.22}, "undoped_carriers_of_each_sign_per_cm3": {"300 K": 190000000000000.0, "600 K": 6.7e+16, "900 K": 6.6e+17}, "fermi_level_above_the_conduction_band_bottom_eV": {"300 K": [0.05, 0.22, null, null], "600 K": [0.0, 0.2, null, null], "900 K": [-0.04, 0.17, null, null]}, "conductivity_mass_in_electron_masses": {"300 K": [0.071, 0.1, null, null], "600 K": [0.083, 0.11, null, null], "900 K": [0.098, 0.12, null, null]}, "seebeck_mass_in_electron_masses": {"300 K": [0.06, 0.076, null, null], "600 K": [0.066, 0.08, null, null], "900 K": [0.076, 0.089, null, null]}, "highest_power_factor_over_relaxation_time_1e10_W_per_m_K2_s": {"300 K": 0.91, "600 K": 3.5, "900 K": 7.9}, "doping_at_that_power_factor_per_cm3": {"300 K": 6e+19, "600 K": 7e+19, "900 K": 8e+19}, "seebeck_coefficient_at_that_power_factor_microvolt_per_K": {"300 K": -30, "600 K": -59, "900 K": -84}, "with_a_coefficient_of_at_least_100_microvolt_per_K": {"highest_power_factor_over_relaxation_time_1e10_W_per_m_K2_s": {"300 K": 0.87, "600 K": 2.5, "900 K": 5.8}, "doping_at_that_power_factor_per_cm3": {"300 K": 1e+18, "600 K": 5e+18, "900 K": 3e+19}, "seebeck_coefficient_at_that_power_factor_microvolt_per_K": {"300 K": -129, "600 K": -125, "900 K": -100}}, "gap_of_these_bands_eV": 0.49}, "ground_state": {"method": "r²SCAN+rVV10", "program": "dft", "energy_above_hull_meV_per_atom": 4, "magnetic_order": "none"}, "notes_on_the_results": {"notes": ["The undoped crystal's own electrons and holes change the coefficient by 10 μV/K or more up to 10¹⁸ per cm³ at 900 K, and the second set's often at heavier doping and lower temperature too. Those values hang on the gap, and on giving electrons and holes the same relaxation time. r²SCAN usually makes a gap too narrow. HSE06 gives these bands a gap of 0.82 eV.", "The bands have a gap of 0.49 eV, against a gap of 0.74 eV without spin–orbit coupling.", "Within 0.3 eV of their bottom, the conduction bands have minima at Γ (one valley).", "A null Seebeck coefficient at one doping is where the Fermi level would lie over 0.5 eV beyond the gap, which wasn't calculated.", "The highest power factor is sought among the dopings of 10¹⁷ to 10²¹ per cm³ that give the coefficient the carriers' own sign, and leave the Fermi level within 0.5 eV of the gap. At 300, 600 and 900 K it is still rising at one of those limits. At 300, 600 and 900 K its coefficient is under 100 μV/K in size, so the carriers' own conduction of heat would leave a poor thermoelectric."]}, "run_times": {"this_property": ["r²SCAN single point, 2 runs (8 atoms): 6 s (32 k-points) and 10 s (128 k-points) on 4 vCPUs (AMD EPYC).", "r²SCAN single point with band energies, 2 runs (8 atoms, 5×5×5 k-mesh): 9 s (bands at 2 k-points) and 16 s (bands at 36 k-points) on 4 vCPUs (AMD EPYC).", "r²SCAN+SOC single point with band energies, 4 runs (8 atoms, 5×5×5 k-mesh): from 12 s (bands at 7 k-points) to 30 s (bands at 46 k-points) on 16 vCPUs (AMD EPYC), summing to 74 s.", "BoltzTraP2, band interpolation and Boltzmann transport (8 atoms, 10 bands, 55 irreducible k-points): 4 s on 4 vCPUs (AMD EPYC).", "BoltzTraP2, band interpolation and search for valleys (8 atoms, 10 bands, 55 irreducible k-points): 4 s on 4 vCPUs (AMD EPYC).", "Together these used 23 vCPU-minutes."]}}